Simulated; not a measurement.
{"material": "amorphous B₆₆C₃₄ at 2.895 g/cm³", "family": "covalent amorphous films", "design": {"base": "B", "second": "C", "second_percent": 34, "third": null, "third_percent": 0, "fourth": null, "fourth_percent": 0, "packing": 105}, "nominal_atomic_percent": {"B": 66.0, "C": 34.0}, "method": "One cell of this glass, which learned potentials quenched from the melt and DFT then relaxed. One cell's values scatter about the glass's. Springs hindered gas molecules from forming while it was hot, and where there is Si they also hinder any O from bonding to C or H. The density is an input. So fast a quench leaves far more dangling bonds than a real film has, and the composition may really crystallise or unmix. VASP then calculated the cells in r²SCAN+rVV10 at one k-point, without spin. A cell counts as relaxed if no force is over 0.15 eV/Å. A learned potential proposes how the ions follow a strain or a field, and directions in which it slides are pinned. That can leave one cell's modulus a fifth too high. The moduli are Voigt's averages, an upper bound. Neighbours are counted within 0.4 Å of the sum of their covalent radii but not across four-membered rings, and their means are over the atoms other than hydrogen. The mean bond length averages each kind of bond's median, and leaves out bonds to hydrogen. The formation energy is from the elements' crystals and molecules, whose runs had their own cutoff and k-meshes, with no correction. The electrons' responses are plain r²SCAN's. The spectrum is of independent electrons on a finer mesh, with the empty bands raised by HSE06's shift. The index is at 633 nm, from ε∞ in a finite field, with that spectrum's dispersion. A defect's absorption can pull a cell's index below √ε∞.", "check_against_measurements": {"summary": "Against measurements on deposited films, at their measured densities, this method's mean error, and its root-mean-square error in a change, were: Young's modulus 15% high and 31% (9 cases, and 4 with no value); index 31% high and 76% (10 cases, and 7 with no value); dielectric constant κ 4% low and 23% (13 cases, and 1 with no value). Over amorphous materials of all sorts, they were 1% high and 2% for 50 bond lengths, and 1% high and 13% for 53 coordination numbers. The index did no better than predicting no change. No formation energy or thermal conductivity was compared.", "properties": {"Young's modulus": {"bar": "missed, with an error in a change of 31%, against a bar of 22% and 143% for predicting no change", "least_change_taken_as_resolved": "37%"}, "dielectric constant κ": {"bar": "missed, with an error in a change of 23%, against a bar of 15% and 40% for predicting no change", "least_change_taken_as_resolved": "27%"}, "mean bond length": {"bar": "missed, with an error in a change of 2.7% among films, against a bar of 2% and 22% for predicting no change", "least_change_taken_as_resolved": "4%"}, "mean coordination number": {"bar": "missed, with an error in a change of 13% (15% among films), against a bar of 10% and 69% for predicting no change", "least_change_taken_as_resolved": "17%"}}, "failed": {"refractive index": "an error in a change of 76%, against a bar of 3.5% and 18% for predicting no change"}}, "atoms_in_the_cell": {"B": 66, "C": 34}, "density_g_per_cm3": 2.895, "mean_coordination": 5.2, "mean_bond_length_angstrom": 1.683, "formation_energy_ev_per_atom": 0.428, "pressure_gpa": 19.871, "hse06_gap_between_levels_at_gamma_ev": 0.787, "failures": ["It gave no response to a field. The electrons didn't reach self-consistency.", "It gave no elastic constants. The learned potential, which proposes the ions' moves, kept sliding into other minima."], "structure_from_the_learned_potential": {"cubic_cell_side_angstrom": 8.633, "positions_angstrom": {"B": [[5.597, 7.559, 2.531], [6.756, 5.484, 6.251], [6.503, 8.426, 3.83], [6.123, 5.447, 4.683], [4.561, 0.496, 5.991], [6.439, 8.296, 1.136], [1.807, 8.093, 3.691], [3.321, 0.177, 4.636], [5.986, 4.768, 7.603], [1.781, 8.536, 5.382], [3.745, 1.5, 3.376], [3.149, 4.484, 4.383], [7.701, 1.937, 2.871], [3.801, 7.241, 0.583], [0.697, 4.735, 7.74], [5.353, 2.84, 1.641], [0.442, 0.883, 2.687], [2.364, 2.612, 3.265], [6.196, 7.144, 8.383], [7.182, 2.329, 1.095], [0.24, 4.315, 1.459], [4.661, 3.864, 6.829], [6.983, 0.938, 0.022], [1.087, 7.155, 7.642], [2.743, 6.465, 7.061], [4.248, 6.423, 2.399], [3.94, 2.832, 0.398], [5.075, 5.455, 6.338], [5.759, 1.349, 5.004], [6.023, 8.253, 5.441], [4.709, 4.389, 4.987], [7.82, 0.627, 1.481], [1.928, 0.597, 1.952], [7.199, 3.956, 6.716], [0.338, 0.248, 4.403], [2.813, 0.256, 8.113], [7.908, 6.585, 5.604], [7.31, 8.089, 6.498], [7.446, 6.63, 7.317], [2.877, 5.871, 0.24], [1.612, 4.87, 0.663], [4.143, 4.167, 1.799], [4.389, 1.15, 0.205], [5.785, 2.286, 8.626], [4.07, 6.063, 4.279], [6.651, 2.362, 6.049], [0.748, 6.973, 1.822], [8.384, 1.784, 6.434], [5.544, 6.96, 4.179], [6.653, 2.774, 4.293], [2.591, 1.657, 0.694], [1.342, 4.766, 6.206], [7.794, 5.451, 2.021], [4.348, 7.487, 5.337], [2.394, 4.768, 7.733], [2.793, 5.741, 3.234], [2.009, 1.428, 6.623], [1.68, 3.743, 2.061], [7.934, 3.138, 5.438], [0.17, 3.509, 6.783], [6.534, 6.634, 1.445], [3.778, 3.015, 5.361], [0.108, 4.536, 3.248], [2.086, 3.541, 5.385], [0.383, 0.362, 8.492], [0.504, 2.533, 8.101]], "C": [[1.659, 2.111, 1.96], [5.922, 4.079, 3.92], [4.2, 1.606, 4.916], [2.96, 4.169, 2.834], [3.081, 0.063, 2.928], [7.687, 7.974, 4.796], [4.27, 5.588, 0.981], [5.003, 0.405, 1.544], [5.115, 1.543, 2.517], [6.417, 5.007, 1.636], [0.748, 6.009, 5.425], [1.485, 6.666, 3.161], [5.62, 4.184, 2.476], [2.398, 7.386, 8.451], [1.498, 7.147, 6.14], [8.512, 3.128, 3.948], [1.28, 2.557, 4.464], [4.242, 6.694, 6.706], [7.845, 0.592, 7.407], [0.037, 6.109, 8.108], [3.375, 3.543, 7.681], [4.012, 7.959, 2.04], [1.578, 1.325, 8.128], [0.251, 5.86, 0.907], [4.743, 7.542, 7.894], [5.713, 5.477, 0.422], [0.914, 1.351, 5.387], [0.792, 5.737, 3.99], [8.377, 3.114, 0.655], [2.812, 2.73, 6.559], [0.592, 8.464, 1.408], [6.295, 1.36, 3.447], [4.287, 0.301, 7.522], [5.966, 3.091, 7.311]]}}, "structure_relaxed_by_dft": {"cubic_cell_side_angstrom": 8.633, "positions_angstrom": {"B": [[5.589, 7.577, 2.528], [6.72, 5.475, 6.256], [6.514, 8.483, 3.821], [6.156, 5.45, 4.669], [4.603, 0.517, 6.033], [6.448, 8.259, 1.171], [1.858, 8.069, 3.744], [3.35, 0.18, 4.686], [5.94, 4.78, 7.585], [1.8, 8.492, 5.423], [3.748, 1.525, 3.397], [3.185, 4.462, 4.363], [7.736, 1.938, 2.867], [3.783, 7.237, 0.593], [0.705, 4.816, 7.732], [5.395, 2.846, 1.645], [0.366, 0.767, 2.783], [2.388, 2.58, 3.269], [6.193, 7.209, 8.36], [7.127, 2.325, 1.095], [0.285, 4.279, 1.42], [4.656, 3.859, 6.76], [6.956, 0.904, 0.05], [1.04, 7.192, 7.648], [2.74, 6.505, 7.046], [4.258, 6.458, 2.319], [3.942, 2.85, 0.384], [5.045, 5.465, 6.328], [5.746, 1.392, 5.009], [6.04, 8.325, 5.435], [4.741, 4.365, 4.984], [7.796, 0.596, 1.544], [1.9, 0.688, 1.999], [7.166, 3.953, 6.74], [0.343, 0.217, 4.46], [2.815, 0.238, 8.036], [7.877, 6.595, 5.623], [7.32, 8.101, 6.516], [7.411, 6.64, 7.294], [2.867, 5.851, 0.179], [1.579, 4.901, 0.593], [4.134, 4.164, 1.749], [4.421, 1.154, 0.221], [5.787, 2.284, 8.61], [4.135, 6.015, 4.363], [6.651, 2.374, 6.038], [0.878, 6.978, 1.8], [8.392, 1.78, 6.455], [5.601, 7.007, 4.211], [6.633, 2.76, 4.313], [2.62, 1.687, 0.67], [1.221, 4.694, 6.187], [7.812, 5.393, 2.033], [4.408, 7.513, 5.334], [2.391, 4.782, 7.636], [2.886, 5.768, 3.226], [2.012, 1.362, 6.6], [1.697, 3.796, 2.067], [7.966, 3.121, 5.451], [0.077, 3.522, 6.905], [6.404, 6.596, 1.381], [3.756, 3.065, 5.334], [0.162, 4.492, 3.215], [2.08, 3.55, 5.371], [0.434, 0.308, 8.525], [0.531, 2.43, 8.119]], "C": [[1.723, 2.201, 1.894], [5.942, 4.082, 3.927], [4.182, 1.615, 4.976], [2.978, 4.194, 2.835], [3.058, 0.095, 2.947], [7.649, 7.979, 4.806], [4.262, 5.563, 0.926], [4.994, 0.416, 1.544], [5.102, 1.572, 2.53], [6.425, 4.995, 1.639], [0.703, 5.984, 5.398], [1.549, 6.668, 3.165], [5.633, 4.17, 2.481], [2.395, 7.389, 8.425], [1.476, 7.107, 6.137], [8.528, 3.084, 3.935], [1.297, 2.532, 4.443], [4.228, 6.715, 6.693], [7.865, 0.608, 7.451], [8.627, 6.178, 8.134], [3.352, 3.505, 7.652], [3.986, 7.992, 2.044], [1.603, 1.29, 8.126], [0.178, 5.916, 0.948], [4.747, 7.542, 7.915], [5.701, 5.456, 0.396], [0.902, 1.345, 5.391], [0.781, 5.724, 3.962], [8.391, 3.03, 0.675], [2.738, 2.706, 6.568], [0.625, 8.471, 1.445], [6.286, 1.391, 3.444], [4.314, 0.31, 7.533], [5.939, 3.088, 7.288]]}}, "run_times": ["melt and quenches on learned NEPs in LAMMPS, and an anneal on PET-MAD-S 1.6, 6 runs (100 atoms): 6,248 to 6,517 s each on 4 vCPUs (AMD EPYC).", "r²SCAN+rVV10 relaxation in VASP, 6 runs (100 atoms): 391 to 756 s each on 16 vCPUs (AMD EPYC).", "r²SCAN response to a field in VASP, with no result, 2 runs: 2,272 to 2,503 s each on 16 vCPUs (AMD EPYC).", "r²SCAN+rVV10 elastic constants in VASP, with no result, 2 runs: 192 to 501 s each on 16 vCPUs (AMD EPYC, Intel Xeon).", "HSE06 levels in VASP, 4 runs (100 atoms): 36 to 59 s each on 16 vCPUs (AMD EPYC, Intel Xeon).", "r²SCAN optical spectrum in VASP, 4 runs (100 atoms): 142 to 250 s each on 16 vCPUs (AMD EPYC).", "r²SCAN response to a field in VASP, 2 runs (100 atoms): 717 to 2,289 s each on 16 vCPUs (AMD EPYC).", "r²SCAN+rVV10 force constants in VASP (100 atoms): 550 s on 16 vCPUs (AMD EPYC).", "a step, with no result: 5,217 s on 16 vCPUs (AMD EPYC).", "r²SCAN+rVV10 elastic constants in VASP, 4 runs (100 atoms): 821 to 1,207 s each on 16 vCPUs (AMD EPYC)."]}